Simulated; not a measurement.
{"property": "capture of carriers at a defect's level", "host": "Hf₀.₅Zr₀.₅O₂ in hafnia's polar orthorhombic form, with Hf and Zr in alternate (001) planes", "formula": "HfZrO4", "space_group": "Pc", "defect": "W on a site of Hf next to Y on a site of Hf", "symbol": "W_Hf–Y_Hf", "level": "(+1/0)", "series": ["Capture at the levels of W_Hf–Y_Hf in Hf₀.₅Zr₀.₅O₂ in hafnia's polar orthorhombic form, with Hf and Zr in alternate (001) planes", "Capture at the (+1/0) level of W_Hf in Hf₀.₅Zr₀.₅O₂ in hafnia's polar orthorhombic form, with Hf and Zr in alternate (001) planes, alone and with a neighbouring defect", "Capture at the (+1/0) level of Y_Hf in Hf₀.₅Zr₀.₅O₂ in hafnia's polar orthorhombic form, with Hf and Zr in alternate (001) planes, alone and with a neighbouring defect"], "method": "Every value is calculated by DFT, and not measured, in our plane-wave PAW DFT code. Each is under its method's name: the screened hybrid HSE06; DD-r²SCAN, which is r²SCAN with a share of 1/ε∞ = 0.205 of unscreened exact exchange; the middle-range hybrid HISS; or plain r²SCAN, whose gap is too narrow. The cell has 144 sites, on r²SCAN's lattice, with one mean-value k-point and smooth cutoffs centred on 510 eV (HSE06 and HISS) and 540 eV (DD-r²SCAN and r²SCAN). Each charge's start came from a search of many sites, shapes and spins in r²SCAN and HSE06, on an earlier build. HSE06 relaxed those starts. To find two states that a downhill path joins, one charge's structure is then given the other charge and relaxed. Each method relaxed both states at those spins, and followed each along the line through the minima, with closed shells kept unpolarised. Lower electronic states were searched for at both minima's structures, and not at the other points. The points take a looser SCF tolerance than the default, which moved a test's energy by under 0.2 meV. Where the carrier leaves its orbital on the defect, the difference of the two curves is extended as a straight line. Levels have Kumagai and Oba's correction (Phys. Rev. B 89, 195205), and count from that method's own band edges. The ions beyond the cell are added, as a second vibration that a point charge displaces, to the relaxation energies, Huang–Rhys factors, light, barriers and cross-sections. Cross-sections follow Alkauskas, Yan and Van de Walle (Phys. Rev. B 90, 075202), on each method's anharmonic curves. All take HSE06's electron–phonon coupling with the bands within 26 meV of the edge, uncorrected for the cell's charge, and a point charge's Sommerfeld factor at HSE06's harmonic mean mass. That analysis is by our own code. There is no spin–orbit coupling, dispersion term, vibrational entropy or narrowing of the gap by vibrations.", "lab_check": {"result": "This kind missed most of the marks that were set before it was compared with measurements. Only its levels passed. The figures are HSE06's, mostly for Si, Ge and GaN, and no gate oxide or silicon nitride was checked.", "levels": "Passed in HSE06 and DD-r²SCAN, and missed in the other two. 55 of 57 were found, and missed by 0.13 eV on average (10% of the gap), and by up to 0.67. DD-r²SCAN's missed by 0.13, HISS's by 0.18 and r²SCAN's by 0.28. Differences within a host missed by 0.14 eV, which is 90% of their mean size, though those over 0.2 eV had the right sign in 93% of pairs. The only three in oxides (Ga₂O₃ and ZnO) were all about 0.4 eV too shallow (34 to 71% of their depth). HSE06's gaps of GaN and AlN are 8% too narrow, and the other hybrids' 5 to 16% too wide. Oxides' gaps may be further off.", "relaxation_energies": "Missed. 20 were too large by 0.17 eV on average (53% of the measured mean), as an offset and not a factor, and the other hybrids' were larger still. In GaN about 0.07 eV of that comes from how the measured ones are defined. Changes within a host were good to 28%, and those over 0.1 eV had the right sign in 96% of pairs. Ten phonon energies were 37% too low, largely as they leave out the ions beyond the cell.", "light": "Missed. All 16 energies were too low, by 0.45 eV on average (17%; DD-r²SCAN's missed by 12% and HISS's by 11%) and by up to 1.3 in ZnO, though changes over 0.2 eV within a host all had the right sign. Ten widths in GaN were within 11% on average, but their order was unreliable.", "cross_sections": "Missed badly. 30 of 44 got a value. The 16 that release under three times their relaxation energy were off by a median factor of 10, and by up to 10⁵. The other 14 were off by a median factor of about 6,000, and by up to 10¹⁰ or more, nearly all too low, as were all 7 at attractive centres.", "barriers": "Missed. The cross-sections' own had a value for only 11, which missed by 0.02 eV on average, or as much as their size. Of the 16 classical barriers on the curves, 8 were under 0.1 eV, and the rest were 0.12 to 2.3 eV. So a high barrier or a small cross-section here doesn't show that the real capture is slow."}, "known_error": "A random sample, of 69 levels of 25 defects, was repeated in HSE06 in a cell about twice as large, at one k-point. In gaps over 2 eV the levels moved by 0.3% of the gap on average, the relaxation energies by 1.5% of their mean and the barriers by 5% of theirs. In narrower gaps those were 1.3%, 7% and 27%, the last mostly in a few cases. Cross-sections typically moved under twofold, but at worst by over 10⁵ (in Ge). By the later, fuller set of those repeats, about one in nine distances between the minima, and one in seven Huang–Rhys factors, moved by 10% or more. Searching 26 crossings in all coordinates changed their barriers by about 20% of their mean, and lowered 5 by over 0.1 eV. In a small cell, VASP's HSE06 repeated 172 sums of the two relaxation energies to 0.3% of their mean in the wider gaps, and to 0.5% in the narrower. In one more it ended in another electronic state, and was 55% higher. A barrier that rests on an extended curve is rough. Searching 61 defects again, with three times the random moves, found a lower state at 7 of their 183 stable charges (4%).", "definitions": "Q is the mass-weighted distance along the straight line from the higher charge's minimum (x = 0) to the lower's (x = 1). A charge's relaxation energy is its energy at the other's structure above its own minimum. Its phonon energy is from the cell's curvature along Q about that minimum, and its Huang–Rhys factor counts the phonons in its relaxation. A barrier on the curves is the least classical energy at which the two states meet, with the carrier at its band's edge. Tunnelling or a crossing off the line can make a real activation energy far lower, and a repulsive centre's field adds to it. Marcus's is (released − λ)²/4λ, for the mean relaxation energy λ, where the two are within twofold. A capture is inverted if it releases more than the final charge's relaxation energy. Light's energies are vertical ones, between the level and that band's edge. They're given where they lie in the gap and both charges keep the carrier on the defect, and don't show that it glows. A width is at half height, for a Gaussian. It takes one vibration along the line for all those in the cell, and so is narrower than they would give wherever soft and stiff ones both take part. A cross-section is for direct capture by many phonons alone, into one final structure, and is the coefficient over √(3kT/m), with the density-of-states mass. It leaves out capture through excited or hydrogen-like states, other vibrations, Auger capture and light, so a real one can be far larger. The carrier is taken to be in its band, though many oxides trap holes by themselves. A host's atom between the sites, with an empty site beside it, has sometimes just swung aside by about 1 Å, with its bonds whole. A small v is a vacancy.", "notes_with_values_in_HSE06_unless_they_name_another_method": ["In this host HSE06 traps a hole with no defect, about 0.35 eV from its band's edge. So a defect binds one only by as much as its level is deeper than that."], "band_gap_eV": {"HSE06": 5.62, "DD-r²SCAN": 6.33, "HISS": 6.49, "r²SCAN": 4.47}, "level_above_valence_band_eV": {"HSE06": 3.26, "DD-r²SCAN": 3.53, "HISS": 3.61, "r²SCAN": 2.63}, "distance_between_the_minima_u½Å": {"HSE06": 1.77, "DD-r²SCAN": 1.77, "HISS": 1.77, "r²SCAN": 1.63}, "longest_move_of_an_atom_Å": {"HSE06": 0.14, "DD-r²SCAN": 0.14, "HISS": 0.14, "r²SCAN": 0.14}, "part_of_each_relaxation_energy_from_ions_beyond_the_cell_eV": 0.29, "states": [{"charge": 1, "net_spin_μB": 0, "structure_in_HSE06": "One W lies on a 7-fold site of Hf, with 7 O at 1.79 to 2.22 Å. One Y lies on a 7-fold site of Hf, with 7 O at 2.15 to 2.42 Å. Those two atoms are 3.84 Å apart.", "relaxation_energy_eV": {"HSE06": 0.96, "DD-r²SCAN": 0.99, "HISS": 1.05, "r²SCAN": 0.87}, "phonon_energy_meV": {"HSE06": 43, "DD-r²SCAN": 45, "HISS": 46, "r²SCAN": 44}, "Huang_Rhys_factor": {"HSE06": 19.0, "DD-r²SCAN": 19.0, "HISS": 20.0, "r²SCAN": 17.0}}, {"charge": 0, "net_spin_μB": 1, "structure_in_HSE06": "One W lies on a 7-fold site of Hf, with 7 O at 1.89 to 2.25 Å. One Y lies on a 7-fold site of Hf, with 7 O at 2.15 to 2.36 Å. Those two atoms are 3.79 Å apart.", "relaxation_energy_eV": {"HSE06": 0.96, "DD-r²SCAN": 0.99, "HISS": 1.06, "r²SCAN": 0.86}, "phonon_energy_meV": {"HSE06": 43, "DD-r²SCAN": 44, "HISS": 45, "r²SCAN": 43}, "Huang_Rhys_factor": {"HSE06": 19.0, "DD-r²SCAN": 20.0, "HISS": 20.0, "r²SCAN": 17.0}}], "electron_capture": {"reaction": "W_Hf–Y_Hf(+1) + e⁻ → W_Hf–Y_Hf(0)", "centre": "attractive", "energy_released_eV": {"HSE06": 2.36, "DD-r²SCAN": 2.8, "HISS": 2.88, "r²SCAN": 1.83}, "barrier_rests_on_an_extended_curve_in": "HSE06, DD-r²SCAN, HISS and r²SCAN", "Marcus's_barrier_eV": {"HSE06": 0.51, "DD-r²SCAN": 0.83, "HISS": 0.8, "r²SCAN": 0.27}, "emitted_light_eV": {"HSE06": 1.4, "DD-r²SCAN": 1.81, "HISS": 1.83, "r²SCAN": 0.98}, "its_width_at_0_K_eV": {"HSE06": 0.53, "DD-r²SCAN": 0.54, "HISS": 0.56, "r²SCAN": 0.5}, "absorbed_light_that_frees_the_carrier_eV": {"HSE06": 3.32, "DD-r²SCAN": 3.79, "HISS": 3.93, "r²SCAN": 2.7}, "doubts_on_the_cross_section": "An attractive centre often captures much faster through its hydrogen-like states.", "direct_multiphonon_cross_section_at_300_K_cm²": {"HSE06": 6e-20, "DD-r²SCAN": 1.3e-22, "HISS": 3.4e-22, "r²SCAN": 7.8e-18}, "its_range_among_the_hybrids_in_decades": 2.7, "in_HSE06": {"coupling_eV_per_u½Å": 0.008, "coupling_taken_at": "W_Hf–Y_Hf(0)", "Sommerfeld_factor_at_300_K": 9.2, "coefficient_at_300_K_cm³_per_s": 5.2e-13, "cross_section_cm²": {"150 K": 2.9e-20, "450 K": 2.1e-19}, "its_activation_energy_near_300_K_eV": 0.06}}, "hole_capture": {"reaction": "W_Hf–Y_Hf(0) + h⁺ → W_Hf–Y_Hf(+1)", "centre": "neutral", "energy_released_eV": {"HSE06": 3.26, "DD-r²SCAN": 3.53, "HISS": 3.61, "r²SCAN": 2.63}, "Marcus's_barrier_eV": {"HSE06": 1.37, "DD-r²SCAN": 1.62, "HISS": 1.56, "r²SCAN": 0.91}, "emitted_light_eV": {"HSE06": 2.3, "DD-r²SCAN": 2.54, "HISS": 2.57, "r²SCAN": 1.76}, "its_width_at_0_K_eV": {"HSE06": 0.53, "DD-r²SCAN": 0.54, "HISS": 0.56, "r²SCAN": 0.51}, "absorbed_light_that_frees_the_carrier_eV": {"HSE06": 4.22, "DD-r²SCAN": 4.52, "HISS": 4.67, "r²SCAN": 3.49}, "doubts_on_the_cross_section": "In HSE06 the capture releases over three times its relaxation energy, where one vibration gives far too little, and other routes usually take over.", "direct_multiphonon_cross_section_at_300_K_cm²": {"HSE06": "under 1e-24", "DD-r²SCAN": "under 1e-24", "HISS": "under 1e-24", "r²SCAN": 1.3e-23}, "in_HSE06": {"coupling_eV_per_u½Å": 0.0074, "coupling_taken_at": "W_Hf–Y_Hf(+1)", "Sommerfeld_factor_at_300_K": 1.0}}, "agreement_between_methods": {"the_level_lies": {"in the gap's upper half": "HSE06, DD-r²SCAN, HISS and r²SCAN"}, "the_lower_barrier_on_the_curves_is": {"the electron's": "HSE06, DD-r²SCAN, HISS and r²SCAN"}, "the_electron's_capture_is": {"inverted": "HSE06, DD-r²SCAN, HISS and r²SCAN"}, "the_hole's_capture_is": {"inverted": "HSE06, DD-r²SCAN, HISS and r²SCAN"}, "range_of_λ_among_the_hybrids_as_percent_of_its_mean": 9}, "atoms_in_HSE06": {"orbital_that_takes_the_carrier": "By Löwdin's projections at x = 0.5 and one k-point, which can make like atoms differ, it has 66% on W1 (mostly d) and 9% on O1 (mostly p), and 1% on the half of the atoms that is furthest from the defect.", "bonds_and_near_distances_that_change_most_Å_from_+1_to_0": ["Zr1–O1 2.382 → 2.203", "Zr2–O3 2.487 → 2.331", "O3–W1 1.948 → 2.064", "O1–W1 1.789 → 1.887", "O2–W1 1.933 → 2.003", "O1–Y1 2.424 → 2.354"], "columns": "atom | place at x = 0, in Å from the defect's middle | move to x = 1, in Å | moments at x = 0 and 1, in μB | Bader charges likewise", "nearest_atoms": ["W1 | 1.37 -1.34 -0.03 | 0.01 0.03 0.00 | 0.00 0.75 | 3.23 2.88", "Y1 | -1.37 1.34 0.03 | 0.03 -0.02 -0.02 | 0.00 0.01 | 2.28 2.28", "O1 | 0.57 0.10 -0.71 | -0.05 0.05 -0.12 | 0.00 0.06 | -1.16 -1.27", "O2 | 2.26 -2.58 -1.22 | 0.06 -0.01 -0.04 | 0.00 0.02 | -1.27 -1.31", "O3 | 0.12 -2.27 1.14 | -0.10 0.01 0.06 | 0.00 0.03 | -1.29 -1.34", "O5 | 3.06 -0.41 -0.65 | 0.00 0.05 -0.05 | 0.00 0.02 | -1.31 -1.32", "O6 | -2.23 -0.42 -0.84 | -0.02 0.00 0.00 | 0.00 0.00 | -1.38 -1.38", "O7 | 2.62 -2.65 1.20 | -0.03 -0.04 0.01 | 0.00 0.02 | -1.35 -1.36", "O8 | -2.75 2.44 1.32 | 0.00 -0.01 -0.01 | 0.00 0.00 | -1.38 -1.39", "O9 | -0.21 -2.29 -1.27 | 0.00 -0.01 0.00 | 0.00 0.01 | -1.34 -1.34", "O10 | -0.72 0.35 1.95 | -0.01 0.01 0.01 | 0.00 0.00 | -1.36 -1.36", "O11 | -0.15 2.70 -1.33 | -0.01 0.04 0.00 | 0.00 0.00 | -1.40 -1.40", "O12 | -0.01 2.76 1.29 | 0.00 0.00 0.00 | 0.00 0.00 | -1.38 -1.38", "Zr1 | 1.05 1.42 -2.64 | -0.01 -0.04 0.05 | 0.00 0.01 | 2.74 2.74", "Zr2 | -1.66 -1.28 2.57 | 0.03 -0.03 -0.03 | 0.00 0.01 | 2.73 2.73"]}, "curves_in_HSE06": {"columns": "x | Q in u½Å | the cell's energy in eV above its own minimum, of W_Hf–Y_Hf(+1) | of W_Hf–Y_Hf(0). Brackets mark a point that the curve leaves out, as one charge's electrons are changing their state there or before it, and a dash one that wasn't obtained.", "points": ["-1.81 | -3.20 | 2.618 | –", "-1.35 | -2.40 | 1.415 | –", "-0.90 | -1.60 | 0.612 | (2.390)", "-0.45 | -0.80 | 0.147 | 1.394", "0.00 | 0.00 | 0.000 | 0.675", "0.25 | 0.44 | 0.043 | 0.382", "0.50 | 0.89 | 0.172 | 0.171", "0.75 | 1.33 | 0.382 | 0.043", "1.00 | 1.77 | 0.673 | 0.000", "1.45 | 2.57 | 1.404 | 0.142", "1.93 | 3.42 | 2.459 | 0.606", "2.40 | 4.26 | 3.817 | 1.412", "2.88 | 5.11 | 5.539 | 2.620"]}, "host_crystal": {"primitive_cell_Å": ["0.0000 5.0511 0.0000", "-0.0077 0.0000 5.0781", "5.2654 0.0000 -0.0080"], "supercell_matrix": [[-2, 1, -1], [1, -2, -1], [-1, -2, 1]], "nearest_image_Å": 12.5, "means_over_directions_in_r²SCAN": {"optical_permittivity": 4.88, "static_permittivity": 23.6, "mean_longitudinal_optical_phonon_meV": 83}, "masses_of_one_band_and_valley_in_HSE06": {"electron": {"density_of_states": 1.8, "harmonic_mean": 1.8}, "hole": {"density_of_states": 2.5, "harmonic_mean": 1.7}}}, "run_times": ["HSE06 relaxation and search for lower electronic states in our DFT code, 3 runs (144 atoms): 36 to 46 s each on one H100.", "HSE06 in our DFT code: both charges' relaxations, the points of both curves, and the searches for lower electronic states (144 atoms): 231 s on one H100.", "HSE06 relaxation of the perfect supercell, and band edges in the primitive cell, in our DFT code (144 atoms): 24 s on one H200.", "HSE06 electron–phonon couplings with the band edges in our DFT code (144 atoms): 147 s on one H100.", "DD-r²SCAN in our DFT code: both charges' relaxations, the points of both curves, and the searches for lower electronic states (144 atoms): 317 s on one H100.", "DD-r²SCAN relaxation of the perfect supercell, and band edges in the primitive cell, in our DFT code (144 atoms): 24 s on one H200.", "HISS in our DFT code: both charges' relaxations, the points of both curves, and the searches for lower electronic states (144 atoms): 302 s on one H100.", "HISS relaxation of the perfect supercell, and band edges in the primitive cell, in our DFT code (144 atoms): 34 s on one H200.", "r²SCAN in our DFT code: both charges' relaxations, the points of both curves, and the searches for lower electronic states (144 atoms): 1,251 s on 32 vCPUs (AMD EPYC 9755).", "r²SCAN relaxation of the perfect supercell, and band edges in the primitive cell, in our DFT code (144 atoms): 17 s on 32 vCPUs (AMD EPYC)."]}